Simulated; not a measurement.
{"formula": "Cu6GeMoS8", "space_group": "P6_3mc", "property": "relaxed structure and formation energy", "method": {"name": "r²SCAN", "program": "dft", "known_error": "On compounds other than oxides and halides in our tests, it missed measured formation enthalpies by 0.06 eV per atom and volumes by 1.6% on average. Its competing phases and elements may have used any of our builds. Put on one zero, their energies agreed within 0.13 meV per atom in nine of ten, but about one magnetic run in fifty ended in another state."}, "notes": ["A learned potential took the relaxation's first steps, and DFT finished it. No distortion of lower symmetry was looked for, except any that an order of spins or orbitals brings, so the crystal may be unstable against one.", "The hull is built from a list of measured and predicted phases of these elements, in the same method. Most of those were relaxed by a learned potential and then loosely by DFT, which in a few left the potential's cell as it was.", "In our tests the cohesive energies of 22 transition metals missed by 0.4 eV per atom on average, and a compound carries its elements' errors in proportion.", "A label such as Cu1 counts that element's sites, in the structure's order.", "Our list of phases has no other structure of this formula, so none was compared.", "r²SCAN puts Cu's and Ag's filled d levels too high, so such a compound's gap is typically 0.6 to 1.1 eV too narrow, and can close."], "caution": "Some of these results are doubtful; see the notes after them.", "values": {"formation_energy_eV_per_atom": -0.495, "energy_above_hull_meV_per_atom": 0, "cohesive_energy_eV_per_atom": 4.03, "band_gap_eV": 1.06, "density_g_per_cm3": 4.45, "volume_Å3_per_atom": 18.82, "magnetic_order": "none", "dimensions_of_bonding": 3, "is_polar": true, "nearest_neighbours_Å": {"Ge–S": 2.25, "Mo–S": 2.25, "Cu–S": 2.28}, "neighbours": {"Cu1 and Cu2": "4 S at 2.28 to 2.31 Å and 1 Mo at 2.70 Å [CuS₄ tetrahedron, angles 106 to 113°]", "Ge": "4 S (1 at 2.25 and 3 at 2.27 Å) [GeS₄ tetrahedron]", "Mo": "4 S at 2.25 Å and 6 Cu at 2.70 Å [MoS₄ tetrahedron]", "S1 and S3": "1 Ge at 2.25 to 2.27 Å and 3 Cu at 2.28 to 2.31 Å", "S2 and S4": "1 Mo at 2.25 Å and 3 Cu at 2.30 to 2.31 Å"}, "shortest_distances_of_other_pairs_Å": {"Cu–Cu": 3.65, "Cu–Ge": 3.71}, "lowest_mixture_of_other_formulas": [{"formula": "Cu13Ge3MoS16", "space_group": "P-43n", "share_of_atoms": 0.688, "formation_energy_eV_per_atom": -0.451}, {"formula": "MoS2", "space_group": "P6_3/mmc", "share_of_atoms": 0.125, "formation_energy_eV_per_atom": -0.977, "structure_is_from": "the Materials Project"}, {"formula": "Cu3S2", "space_group": "P-42_1m", "share_of_atoms": 0.104, "formation_energy_eV_per_atom": -0.267, "structure_is_by_analogy": true}, {"formula": "CuS", "space_group": "R-3m", "share_of_atoms": 0.083, "formation_energy_eV_per_atom": -0.293, "structure_is_from": "our own calculations"}], "energy_above_that_mixture_meV_per_atom": -11}, "structure": {"cell": {"a": 7.507, "c": 12.339}, "sites": [["Cu", "6c", 0.1621, 0.8379, 0], ["Cu", "6c", 0.4975, 0.5025, 0.2497], ["Ge", "2a", 0, 0, 0.2476], ["Mo", "2b", "1/3", "2/3", 0.8767], ["S", "2a", 0, 0, 0.4295], ["S", "2b", "1/3", "2/3", 0.6942], ["S", "6c", 0.1641, 0.8359, 0.1856], ["S", "6c", 0.497, 0.503, 0.9367]], "relaxed_in": "r²SCAN", "before_relaxation": {"source": "a guess, made by putting other elements into another crystal's structure, and relaxing or resizing it with learned potentials", "space_group": "P6_3mc", "cell": {"a": 7.514, "c": 12.349}, "sites": [["Cu", "6c", 0.1616, 0.8384, 0], ["Cu", "6c", 0.4968, 0.5032, 0.25], ["Ge", "2a", 0, 0, 0.2471], ["Mo", "2b", "1/3", "2/3", 0.8773], ["S", "2a", 0, 0, 0.4302], ["S", "2b", "1/3", "2/3", 0.6953], ["S", "6c", 0.1649, 0.8351, 0.1858], ["S", "6c", 0.4968, 0.5032, 0.9372]]}}, "notes_on_the_results": {"notes": ["Through its 4 S, each Cu shares an edge with 1 Mo, and corners with 8 Cu (Cu–S–Cu 106 to 113°) and 2 Ge. Through its 4 S, Ge shares corners with 12 Cu. Through its 4 S, Mo shares edges with 6 Cu.", "The formation energy is relative to fcc Cu, diamond Ge, bcc Mo and orthorhombic S₈.", "The CuS in the mixture lies 8 meV per atom below a measured form, which is in space group P6_3/mmc (COD 9009723).", "The relaxed crystal is itself among the listed phases, one built by analogy with a form of Cu₆GeWS₈.", "No moments survive from a start with parallel spins.", "Whether the band gap is direct is left open, since the calculated cell is nearly 4 copies of a smaller one, whose bands it folds together."]}, "run_times": {"relaxation_and_ground_state": ["The learned potential PET-MAD, first guess at the structure, which DFT may not use (32 atoms): 18 s on 4 vCPUs (AMD EPYC).", "r²SCAN single point, 2 runs (32 atoms): 48 s (75 k-points) and 62 s (18 k-points, spin-polarised) on 4 vCPUs (AMD EPYC).", "r²SCAN relaxation (32 atoms, 18 k-points, 5 steps): 18 s on 16 vCPUs (AMD EPYC).", "r²SCAN single point with band energies, 2 runs (32 atoms, 18 k-points): 19 s (bands at 22 k-points) and 26 s (bands at 23 k-points) on 16 vCPUs (AMD EPYC).", "Together these used 25 vCPU-minutes."]}}